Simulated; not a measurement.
{"film": "RuAl", "face": "RuAl(110)", "precursor": "RuH2(PF3)4", "co_reactants": ["Al(CH3)3", "H2"], "about": "A calculated cycle of thermal atomic layer deposition (ALD), in growth on one face of the film itself, so it says nothing of nucleation on another material. Its values are calculated, and use a measurement only where they say so. The precursor and the process may never have been tried, and volatility wasn't calculated. * marks an adsorbed species, (g) a gas and (s) a solid. Formulas show which atoms are joined, and no multiple bonds.", "caveat": "In rev-vdW-DF2's tests of this slab with Cl, CO and an adatom, a finer k-mesh than the energies' moved an energy of adsorption by up to 0.007 eV (0.4%), a wider cell (where the site was the same) by 0.01 eV (0.6%), and more held layers by 0.05 eV (2.7%), where the percentages are of those energies' mean size. The clean slab has no moment in rev-vdW-DF2, but r²SCAN+rVV10 has a magnetic state that is 1 meV an atom lower, which isn't used.", "series": ["Thermal ALD on RuAl(110) with Al(CH3)3 and then H2, in which the metal's precursor changes", "Thermal ALD on RuAl(110) from RuH2(PF3)4, in which the co-reactant changes", "Thermal ALD from RuH2(PF3)4 and Al(CH3)3 and then H2, in which the film or its face changes"], "conditions": "RuH2(PF3)4 at 10 Pa for 2 s, then Al(CH3)3 at 100 Pa for 10 s, then H2 at 100 Pa for 10 s, each followed by 5 s in vacuum. Single Al(CH3)3 units are in equilibrium with larger molecules, which are taken to land as such units with no barrier.", "method": {"slab": "The slab was cut from the crystal at rev-vdW-DF2's lattice (a = 2.993 Å), and is 6.3 Å thick, with its lowest 50% of atoms held and Al and Ru outermost. In rev-vdW-DF2 its surface energy is 42% above that of the lowest face that was tried, (100), at chemical potentials midway between those of the film's equilibria with its two neighbouring solids.", "dft": "Plane-wave PAW DFT in our DFT code. Each adsorbed fragment and each step was calculated alone on a slab about 11 to 14 Å wide. Learned potentials proposed poses and paths, and rev-vdW-DF2 gave the structures and the adsorbates' harmonic vibrations. r²SCAN+rVV10, optB88-vdW and RPBE are single points on those. optB88-vdW is close kin to rev-vdW-DF2, so their agreement shows little. RPBE has no dispersion, and can leave a molecule unbound on those structures, which acts as a false barrier to its landing, so its kinetics means little for bulky precursors. r²SCAN+rVV10 would make this slab a magnet, so for states with a moment it ran without spin, and rev-vdW-DF2's change with spin was added. ", "network": "The steps were listed by rule: the loss of each ligand, the scissions of small fragments, chosen transfers of H and of ligands, and the ways to volatile products. A step outside that list may be faster. A metal complex or silane that any of our cycles doses is taken only in the pose in which it lands, even where a step makes it on the face. Some have a form that is lower by 0.2 to about 2 eV, so such a step can be far too slow. No step here joins C* to C2*, which can matter. The co-reactant by itself runs on all this cycle's steps, which depend on the precursor's ligands, so its own deposit, and whether growth counts as self-limited, can differ greatly between cycles on one face.", "rates": "Harmonic transition-state theory, on the adsorbates' own modes less a saddle's lowest, with those under 50 cm⁻¹ raised to that, and ideal gases with their full entropy. There's no tunnelling, and equivalent paths count once. Diffusion and a molecule's landing in its adsorbed state are assumed to have no barrier. An atom joins or leaves a solid, with no barrier, as a bare adatom. On a flat face a lone one usually lies well above the solid, so the last ligand may leave more easily at a real step or island. A metal atom can also do so with one of the face's O, as at a kink, and in a further run with one halogen. Either can give etching, which may or may not be real. Where DFT's layers of a compound film's own elements, or of Al or Zn, gather into islands, atoms also pass straight between those and the solids, which can speed etching as well as growth, though a step's values are a lone adatom's. Other atoms first have to leave theirs.", "simulation": "Our own mean-field rate equations, with 15 sites a nm² and nothing fitted to measurements, ran from the clean face for up to 100 cycles. Residues can go on building up for thousands, so even a growth that isn't marked as still changing may later fall, or stop. By-products never return, one with a metal, Si or B but no C or H leaves no faster than its vapour pressure in that functional allows (where it isn't also a reactant, and the calculated solids and 100 Pa of O2 can make it up; RPBE's is often many powers of ten above the others', and can give false etching), and the face keeps its structure. In a cycle, residues stay on top and block the face, and a solid that their chemical potentials favour is only noted. The precursor was also run by itself, on the steps that all its cycles on this face share, and once more with its metal's carbides, nitrides, oxides and phosphides free to grow and one atomic layer of the film within reach. Any carbon of its own can also become graphite, with no barrier, in a third such run, and in no other. In those three its own O, and its N except on a nitride, are crowded as its other fragments are. No other solid has a surface of its own, so the model can miss the growth of an oxide that ends a real window. The cycles ended sooner only where they repeated exactly, or were very slow to integrate. Any others are marked as still changing if their deposit varied by over 5% plus 0.005 atoms a nm² in the last 30, unless they swing. A swing's mean can depend on the time steps. The metal and each calculated compound of the film's two elements can grow, with no barrier to nucleation or to mixing, though a bare metal atom reaches a compound only through its pure solid, and one atomic layer of the earlier film can react in each cycle, or in the whole of a reactant's run by itself. Many windows rest on that depth. Bare foreign adatoms that are under 1e-20 a site name no solid, unless the face also holds islands of them, or bare carbon chains.", "crowding": "A fragment's binding weakens as in DFT's layers of it, or of one with the same two or more atoms other than H, and steeply beyond the densest, which a small cell can make too sharp for a large ligand. Any other, and NH3, is raised by the layer's spreading pressure times its van der Waals footprint, and if it's volatile by at most its binding. Any attraction in DFT's layers is left out, unless single atoms gather into islands. A gas with a calculated vapour pressure counts as volatile above 1e-4 Pa, a sharp switch that can itself start or stop the growth. Only this cycle's own layers lend their curves, so another cycle on this face may crowd the same fragment differently. A molecule that may lie on top of the layer takes almost no room, so one that evaporates slowly can pile up past a layer. A metal complex's saddle is raised as its reactants are, and any other by the mean of its two sides. There are no hydrogen bonds between unlike species, so NH3 and H2O are hindered too much. In 5678 of our rev-vdW-DF2 calculations of a fragment or a saddle in a layer of another, made after this rule was chosen, the mean rise was 0.52 eV, and 0.80 eV by this rule, whose mean error was 0.50 eV (77% of the rises' mean size). 40% of those layers were of O, CO, Cl or F, and 75% on pure metals. A full layer can jam, since a step's products need their whole size in it, which can give a false lack of growth. Growth can be very sensitive to those sizes: making one residue 7% smaller cut one cycle's a hundredfold, and giving fragments that differ only in H their own sizes, in place of one, moved some onsets by over 200 K, in several functionals alike. The model also assumes that H crowds only H, that bare metal atoms crowd only each other, that a co-reactant's own O, N, halogen, Si, B, Al or Zn species crowd only each other (but for O beside a halide or oxide precursor), and that all the rest crowd each other. In DFT's layers those groups do crowd each other. The assumption stands in for a real layer's defects and for reactions on top of it, so the groups' amounts can add up to more than a real face holds. One further run has a single group."}, "checks_against_measurements": ["This model missed our pass mark against published processes (70% of each outcome right, and temperatures within 50 K, better than guessing their median and 75% in order). So did an earlier version, whose cases guided its changes. It ran at its own doses, on flat faces, and is fitted to no case, but wasn't built blind to any. Growth counted, self-limited or not, at any temperature that the paper tried, unless one foreign solid stayed favoured. The figures are rev-vdW-DF2's. Its new cases are too few for a pass. Of 6 processes that grew the metal, it grew it in 3, but all of those are just old cases with one more dose. In 6 that grew an oxide or a nitride, it grew no metal, but nothing else either. For 7 precursors, its temperatures of decomposition were a mean 219 K from the published ones (42% of the absolute temperature; +162 K with its sign), or 120 K (23%; +40 K) if their carbon can become graphite, against 85 K for guessing their median. Many of the published ones are only upper bounds, and one is disputed. On the old cases, which are no test of the changes, it grew the metal in 19 of the 24 that did (RPBE in 4, and rev-vdW-DF2 in 2 if every adsorbate crowds every other), and wrongly in 3 of the 11 that didn't. It was off by 78 K (16%; +58 K) in 18 lowest reported temperatures of growth, against 47 K for guessing, and by 267 K (50%; +255 K) in 8 of decomposition, or 126 K (24%; +37 K) with graphite, against 86 K. Temperatures outside 50 to 650 °C count as those ends, and without graphite 9 of the 15 precursors didn't decompose below 650 °C. Most of the processes that grew the metal burn the ligands of Ru, Rh or Ir, and none confirms the model's growth from a chloride, or of a silicide or an aluminide.", "The model also missed our pass mark on published processes for Co, Cu, Ni, Pt, W and four nitrides, with no silicide or aluminide among them. They were listed beforehand, but the model was then changed after runs on closely related cycles, and a few weren't calculated. In rev-vdW-DF2 it grew the metal in 13 of 15 that did (7 if every adsorbate crowds every other, and 4 in RPBE), though two of those were only a Cu precursor's own decomposition. The count stayed at 13 until more of nitrogen's steps were added, which made it 14, but that came after these results had been seen, so the gain is no test. It grew the metal in just 2 of 12 more that had been set aside as poorer tests. It grew a conducting nitride in 2 of 10 that did, and only from 450 °C. Of 28 that gave an oxide, another nitride or nothing, it wrongly grew the conductor in 11 (4 with that crowding), and nothing in 14. With O₂ or O₃ as the only co-reactant, all 12 processes of Co, Cu, Ni and W really gave oxides, but it gave the metal in 7. It was off by a mean 122 K (23% of the absolute temperature; +89 K with its sign) in 11 lowest reported temperatures of growth, most of all on the nitrides, against 79 K for guessing their median. In 11 temperatures of decomposition, many only bounds and none on Cu or Ni, it was off by 264 K (51%; +264 K), or 135 K (26%; +84 K) with graphite, against 66 K. Those figures count as 650 °C the 2 that didn't grow below that, and the 7 that didn't decompose (1 with graphite).", "Against the tabulated enthalpies of 26 whole reactions of 12 precursors (halides, carbonyls and RuO₄), for each molecule of precursor, the mean absolute error was 1.57 eV (47% of the mean size) in rev-vdW-DF2, 1.59 (47%) in r²SCAN+rVV10, 1.94 (57%) in optB88-vdW and 1.76 (52%) in RPBE. Every one was too far uphill in every method, so the methods' spread doesn't show this error. VASP repeated three of them in all but RPBE, and was a further 0.05 to 0.36 eV uphill (2% to 13% of the error). In rev-vdW-DF2, 93 differences between them of over 0.3 eV (5.1 on average) were 15% off, and 95% had the right sign. So rev-vdW-DF2 missed our pass mark (0.5 eV and 15%). For 3 that burn two precursors' ligands, the mean absolute error was 5.53 eV (8.9% of the mean size) in rev-vdW-DF2, 4.46 (7.1%) in r²SCAN+rVV10, 5.67 (9.1%) in optB88-vdW and 4.88 (7.8%) in RPBE. So rev-vdW-DF2 missed our pass mark (the same).", "Against 15 barriers of small molecules on Ru, Rh, Ir and NiAl, derived from measurements (three are those of functionals that match molecular beams, one of them RPBE), the mean absolute error was 0.41 eV (46% of the mean size) in rev-vdW-DF2, 0.50 (55%) in r²SCAN+rVV10, 0.35 (39%) in optB88-vdW and 0.16 (18%) in RPBE. On average rev-vdW-DF2 put the 7 from the gas 0.56 eV (77%) too low, the 5 splittings on the surface 0.29 eV (31%) too low and the 3 recombinations 0.28 eV (22%) too high. In rev-vdW-DF2, 29 differences between them of over 0.2 eV (0.87 on average) were 58% off, and 86% had the right sign. So rev-vdW-DF2 missed our pass mark (0.2 eV and 25%, with differences under 50% off and 85% right in sign). RPBE met it. Trends between faces are barely tested. No measured case had a halogen, a precursor or a large ligand, or was on Mo or a silicide.", "Against 9 binding energies of H, O and small molecules on Ru, Rh and Ir, derived from measurements, the mean absolute error was 0.33 eV (29% of the mean size) in rev-vdW-DF2, 0.49 (43%) in r²SCAN+rVV10, 0.33 (29%) in optB88-vdW and 0.29 (25%) in RPBE. In rev-vdW-DF2, all of them were too strong. RPBE's error is mostly that of NH₃ and two alkanes, which it binds too weakly or not at all. In rev-vdW-DF2, 7 differences between them of over 0.2 eV (0.61 on average) were 25% off, and 100% had the right sign. So rev-vdW-DF2 missed our pass mark (0.2 eV and 25%, with differences under 50% off and 85% right in sign). Trends between faces are barely tested. No measured case had a halogen, a precursor or a large ligand, or was on Mo or a compound."], "this_network": {"fragments": 62, "steps": {"with a saddle": 80, "with no saddle on their lowest proposed path": 4, "with an estimated top": 4, "dropped, since a fragment of theirs falls apart by itself": 1, "left out for want of a value": 1}, "layers": 13, "left_out": ["RuH2(PF3)4* + H* → RuH(PF3)4* + H2*"]}, "how_steps_are_given": "Each functional's list is the reaction energy and the barrier (electronic, in eV), and log10 of the rate constant per second at 200, 300 and 400 °C. All are for the bare face, and count from reactants that lie apart, so crowding changes them. A rate is the constant times each reactant's coverage, and a landing's is for one site at its dose's pressure. The bonds and the prefactor are rev-vdW-DF2's, and the prefactor goes with the electronic barrier at 300 °C. The lists of fastest steps rank only scissions, chosen transfers and desorption, and not additions or most other reverse steps, which may be faster.", "cycle": {"simulation": "rev-vdW-DF2's at 400 °C", "outcome": "the cycles deposit an excess of the co-reactant's metal, with solid C favoured; the co-reactant by itself, from the clean face, goes on depositing its own metal; the precursor by itself deposits more if its residues can form Ru2P", "route": "A closed route for one unit of film, which doesn't run at any useful rate. It's pieced together from the commonest steps in any of that simulation's cycles, with a preference for taking up a co-reactant and for ordinary by-products. On balance this route takes up no H2.", "net": {"reaction": "RuH2(PF3)4(g) + Al(CH3)3(g) → RuAl(s) + 4 PF3(g) + C2H4(g) + 3/2 H2(g) + CH4(g)", "electronic energy, and free energy at 200, 300 and 400 °C with each gas at 1 bar, in eV": {"rev-vdW-DF2": [1.21, -2.66, -3.39, -4.1], "r²SCAN+rVV10": [2.23, -1.65, -2.37, -3.09], "optB88-vdW": [1.3, -2.57, -3.3, -4.02], "RPBE": [0.72, -3.15, -3.88, -4.6]}, "agreement": "The functionals agree on the sign at 300 °C, where they differ by up to 1.51 eV, or 47% of its mean size.", "by_other_methods": {"about": "Enthalpy at 298 K, partly from measurement. The gases and the solid's free atoms are in each method, in Gaussians, with rev-vdW-DF2's vibrations. The atoms condense by their elements' measured enthalpies of sublimation (CRC Handbook, 2000), and a compound forms from its elements in rev-vdW-DF2. It has no spin–orbit coupling, whose lowering of a heavy atom would put deposition further downhill. No rate or simulation uses it. Against the tabulated enthalpies of 12 reductions of gaseous halides and oxides by H₂, the mean absolute error was 0.46 eV (20% of the mean size) in ωB97M-V, 0.55 (23%) in ωB97M(2) and 0.35 (15%) in CCSD(T). So ωB97M-V missed our pass mark (0.5 eV and 15%). On the 26 reactions by which the slabs' methods were checked, the mean absolute error was 0.72 eV (21% of the mean size) in ωB97M-V, 0.85 (25%) in ωB97M(2) and 0.32 (9.4%) in CCSD(T). On the 3 that burn ligands, the mean absolute error was 1.68 eV (2.7% of the mean size) in ωB97M-V, 1.68 (2.7%) in ωB97M(2) and 0.32 (2.1%) in CCSD(T) (on the 1 that gave a value). No scored case had Rh or Ir.", "enthalpy_at_25_°C_eV": {"CCSD(T)": 1.4, "ωB97M-V": 1.18, "ωB97M(2)": 1.78}}}, "doses": [{"dose": "RuH2(PF3)4", "sum": "RuH2(PF3)4(g) + Al* → RuAl(s) + 4 PF3(g) + H2(g)", "steps": [{"step": "RuH2(PF3)4(g) → RuH2(PF3)4*", "rev-vdW-DF2": [-1.18, 0.0, 3.6, 3.5, 3.5], "r²SCAN+rVV10": [-1.47, 0.0, 3.6, 3.5, 3.5], "optB88-vdW": [-1.32, 0.0, 3.6, 3.5, 3.5], "RPBE": [0.35, 0.35, -5.4, -4.7, -4.2]}, {"step": "RuH2(PF3)4* → RuH(PF3)4* + H*", "note": "In DFT further bonds parted beyond its top.", "rev-vdW-DF2": [-2.06, 0.0, 13.0, 13.1, 13.1], "r²SCAN+rVV10": [-2.56, 0.0, 13.0, 13.1, 13.1], "optB88-vdW": [-1.88, 0.0, 12.9, 12.9, 12.9], "RPBE": [-1.22, 0.15, 11.2, 11.5, 11.7], "bonds_at_the_saddle": "Ru–H 1.89 Å", "log10_prefactor": 13.1}, {"step": "RuH(PF3)4* → Ru(PF3)4* + H*", "rev-vdW-DF2": [-0.45, 0.23, 10.6, 11.0, 11.3], "r²SCAN+rVV10": [-0.46, 0.24, 10.5, 10.9, 11.3], "optB88-vdW": [-0.43, 0.22, 10.6, 11.0, 11.3], "RPBE": [-0.47, 0.23, 10.5, 11.0, 11.3], "bonds_at_the_saddle": "Ru–H 2.43 Å", "log10_prefactor": 13.0}, {"step": "Ru(PF3)4* → Ru(PF3)3* + PF3*", "rev-vdW-DF2": [-0.76, 0.46, 8.0, 8.9, 9.5], "r²SCAN+rVV10": [-0.7, 0.55, 7.0, 8.1, 8.8], "optB88-vdW": [-0.78, 0.42, 8.4, 9.2, 9.7], "RPBE": [-1.2, 0.32, 9.4, 10.0, 10.5], "bonds_at_the_saddle": "Ru–P 2.91 Å", "log10_prefactor": 12.9}, {"step": "Ru(PF3)3* → Ru(PF3)2* + PF3*", "rev-vdW-DF2": [-0.62, 0.17, 11.0, 11.3, 11.6], "r²SCAN+rVV10": [-0.62, 0.26, 10.1, 10.6, 10.9], "optB88-vdW": [-0.58, 0.14, 11.3, 11.6, 11.8], "RPBE": [-0.74, 0.06, 12.2, 12.3, 12.4], "bonds_at_the_saddle": "Ru–P 3.66 Å", "log10_prefactor": 12.8}, {"step": "Ru(PF3)2* → Ru(PF3)* + PF3*", "rev-vdW-DF2": [-0.19, 0.44, 7.7, 8.5, 9.1], "r²SCAN+rVV10": [-0.05, 0.48, 7.3, 8.2, 8.8], "optB88-vdW": [-0.18, 0.42, 7.9, 8.7, 9.2], "RPBE": [-0.23, 0.41, 8.0, 8.7, 9.3], "bonds_at_the_saddle": "Ru–P 2.98 Å", "log10_prefactor": 12.4}, {"step": "Ru(PF3)* → Ru* + PF3*", "rev-vdW-DF2": [-0.58, 9.1, 9.6, 10.0], "r²SCAN+rVV10": [-0.65, 0.16, 10.5, 10.8, 11.0], "optB88-vdW": [-0.55, 9.1, 9.6, 10.0], "RPBE": [-0.46, 0.35, 8.5, 9.1, 9.6], "bonds_at_the_saddle": "Ru–P 3.11 Å", "log10_prefactor": 12.2}, {"step": "PF3* → PF3(g)", "times": "4", "rev-vdW-DF2": [2.05, 2.05, -4.4, -0.8, 1.7], "r²SCAN+rVV10": [2.42, 2.42, -8.3, -4.0, -1.0], "optB88-vdW": [2.02, 2.02, -4.1, -0.5, 1.9], "RPBE": [1.5, 1.5, 1.5, 4.1, 5.8], "log10_prefactor": 17.3}, {"step": "2 H* → H2*", "rev-vdW-DF2": [0.52, 0.54, 7.8, 8.9, 9.7], "r²SCAN+rVV10": [0.66, 0.67, 6.3, 7.7, 8.7], "optB88-vdW": [0.5, 0.53, 8.0, 9.1, 9.9], "RPBE": [0.49, 0.51, 8.1, 9.2, 10.0], "bonds_at_the_saddle": "H–H 1.18 Å", "log10_prefactor": 13.7}, {"step": "H2* → H2(g)", "rev-vdW-DF2": [0.78, 0.78, 6.4, 7.8, 8.7], "r²SCAN+rVV10": [0.94, 0.94, 4.7, 6.4, 7.5], "optB88-vdW": [0.69, 0.69, 7.4, 8.6, 9.4], "RPBE": [0.56, 0.56, 8.7, 9.7, 10.4], "log10_prefactor": 14.7}, {"step": "Ru* → Ru(s)", "reaction_energy_eV": {"rev-vdW-DF2": -1.53, "r²SCAN+rVV10": -1.58, "optB88-vdW": -1.46, "RPBE": -1.42}}, {"step": "Ru(s) + Al* → RuAl(s)", "reaction_energy_eV": {"rev-vdW-DF2": -0.38, "r²SCAN+rVV10": -0.54, "optB88-vdW": -0.37, "RPBE": -0.63}}]}, {"dose": "Al(CH3)3", "sum": "Al(CH3)3(g) → Al(CH3)* + 3 H2(g) + C2*", "steps": [{"step": "Al(CH3)3(g) → Al(CH3)3*", "rev-vdW-DF2": [-1.85, 0.0, 5.0, 4.9, 4.9], "r²SCAN+rVV10": [-2.16, 0.0, 5.0, 4.9, 4.9], "optB88-vdW": [-1.77, 0.0, 5.0, 4.9, 4.9], "RPBE": [-0.73, 0.0, 5.0, 4.9, 4.8]}, {"step": "Al(CH3)3* → Al(CH3)2* + CH3*", "note": "In DFT further bonds parted beyond its top.", "rev-vdW-DF2": [-0.37, 0.09, 11.5, 11.6, 11.7], "r²SCAN+rVV10": [-0.41, 0.11, 11.2, 11.4, 11.5], "optB88-vdW": [-0.26, 0.11, 11.2, 11.4, 11.5], "RPBE": [-0.27, 0.11, 11.2, 11.4, 11.5], "bonds_at_the_saddle": "Al–C 2.38 Å", "log10_prefactor": 12.4}, {"step": "Al(CH3)2* → Al(CH3)* + CH3*", "note": "Its lowest proposed path had no saddle. Any further barrier is the height of a pose on that path over the lowest one.", "rev-vdW-DF2": [-0.22, 0.0, 12.2, 12.2, 12.2], "r²SCAN+rVV10": [-0.26, 0.0, 12.2, 12.2, 12.2], "optB88-vdW": [-0.15, 0.0, 12.2, 12.2, 12.2], "RPBE": [-0.13, 0.0, 12.2, 12.2, 12.2], "log10_prefactor": 12.2}, {"step": "CH3* → CH2* + H*", "times": "2", "rev-vdW-DF2": [-0.27, 0.3, 10.8, 11.2, 11.5], "r²SCAN+rVV10": [-0.37, 0.31, 10.6, 11.1, 11.4], "optB88-vdW": [-0.24, 0.33, 10.4, 10.9, 11.2], "RPBE": [-0.24, 0.32, 10.6, 11.1, 11.4], "bonds_at_the_saddle": "C–H 1.59 Å", "log10_prefactor": 13.8}, {"step": "CH2* → CH* + H*", "times": "2", "rev-vdW-DF2": [-0.67, 0.2, 11.9, 12.1, 12.3], "r²SCAN+rVV10": [-0.82, 0.18, 12.1, 12.3, 12.4], "optB88-vdW": [-0.6, 0.26, 11.2, 11.5, 11.8], "RPBE": [-0.61, 0.24, 11.5, 11.7, 12.0], "bonds_at_the_saddle": "C–H 1.40 Å", "log10_prefactor": 13.9}, {"step": "CH* → C* + H*", "times": "2", "rev-vdW-DF2": [-0.02, 0.95, 4.3, 5.9, 7.0], "r²SCAN+rVV10": [-0.11, 0.96, 4.2, 5.8, 6.9], "optB88-vdW": [0.02, 1.0, 3.8, 5.5, 6.6], "RPBE": [0.03, 1.01, 3.7, 5.4, 6.6], "bonds_at_the_saddle": "C–H 1.61 Å", "log10_prefactor": 14.3}, {"step": "2 C* → C2*", "rev-vdW-DF2": [0.73, 1.85, -7.6, -4.2, -1.8], "r²SCAN+rVV10": [0.88, 2.01, -9.4, -5.6, -3.0], "optB88-vdW": [0.63, 1.83, -7.5, -4.1, -1.7], "RPBE": [0.8, 2.12, -10.5, -6.5, -3.8], "bonds_at_the_saddle": "C–C 1.94 Å", "log10_prefactor": 12.0}, {"step": "2 H* → H2*", "times": "3", "values": "as above"}, {"step": "H2* → H2(g)", "times": "3", "values": "as above"}]}, {"dose": "H2", "sum": "Al(CH3)* + 5/2 H2(g) + C2* → Al* + C2H4(g) + CH4(g)", "steps": [{"step": "H2(g) → H2*", "times": "5/2", "rev-vdW-DF2": [-0.78, 0.0, 5.8, 5.7, 5.7], "r²SCAN+rVV10": [-0.94, 0.0, 5.8, 5.7, 5.7], "optB88-vdW": [-0.69, 0.0, 5.8, 5.7, 5.7], "RPBE": [-0.56, 0.0, 5.8, 5.7, 5.7]}, {"step": "H2* → 2 H*", "times": "5/2", "rev-vdW-DF2": [-0.52, 0.02, 13.0, 13.1, 13.1], "r²SCAN+rVV10": [-0.66, 0.01, 13.0, 13.1, 13.1], "optB88-vdW": [-0.5, 0.03, 13.0, 13.1, 13.1], "RPBE": [-0.49, 0.02, 13.0, 13.1, 13.1], "bonds_at_the_saddle": "H–H 1.18 Å", "log10_prefactor": 13.2}, {"step": "Al(CH3)* + H* → Al* + CH4*", "rev-vdW-DF2": [0.52, 1.7, -5.3, -2.1, 0.1], "r²SCAN+rVV10": [0.7, 1.89, -7.4, -3.8, -1.4], "optB88-vdW": [0.47, 1.75, -5.9, -2.6, -0.3], "RPBE": [0.62, 1.94, -7.9, -4.3, -1.8], "bonds_at_the_saddle": "Al–C 2.71 Å, C–H 1.50 Å", "log10_prefactor": 12.8}, {"step": "C2* + H* → CHC*", "rev-vdW-DF2": [-0.3, 0.9, 4.0, 5.7, 6.9], "r²SCAN+rVV10": [-0.21, 0.99, 3.1, 4.9, 6.2], "optB88-vdW": [-0.31, 0.93, 3.7, 5.5, 6.7], "RPBE": [-0.38, 0.82, 4.9, 6.4, 7.5], "bonds_at_the_saddle": "C–H 1.50 Å", "log10_prefactor": 13.6}, {"step": "CHC* + H* → CH2C*", "rev-vdW-DF2": [0.1, 0.86, 5.0, 6.6, 7.7], "r²SCAN+rVV10": [0.23, 0.99, 3.6, 5.5, 6.8], "optB88-vdW": [0.06, 0.86, 5.0, 6.6, 7.8], "RPBE": [-0.09, 0.69, 6.8, 8.1, 9.0], "bonds_at_the_saddle": "C–H 1.54 Å", "log10_prefactor": 14.2}, {"step": "CH2C* + H* → CH2CH*", "rev-vdW-DF2": [0.37, 0.75, 5.0, 6.4, 7.4], "r²SCAN+rVV10": [0.51, 0.86, 3.8, 5.5, 6.6], "optB88-vdW": [0.31, 0.75, 5.0, 6.4, 7.4], "RPBE": [0.34, 0.74, 5.1, 6.5, 7.5], "bonds_at_the_saddle": "C–H 1.38 Å", "log10_prefactor": 13.0}, {"step": "CH2CH* + H* → C2H4*", "rev-vdW-DF2": [0.19, 0.45, 8.2, 9.1, 9.7], "r²SCAN+rVV10": [0.55, 7.1, 8.2, 8.9], "optB88-vdW": [0.14, 0.45, 8.2, 9.1, 9.7], "RPBE": [0.13, 0.44, 8.3, 9.2, 9.8], "bonds_at_the_saddle": "C–H 1.58 Å", "log10_prefactor": 13.0}, {"step": "C2H4* → C2H4(g)", "rev-vdW-DF2": [1.37, 1.37, 2.3, 4.8, 6.5], "r²SCAN+rVV10": [1.56, 1.56, 0.3, 3.1, 5.1], "optB88-vdW": [1.26, 1.26, 3.5, 5.8, 7.3], "RPBE": [0.63, 0.63, 10.2, 11.3, 12.0], "log10_prefactor": 16.8}, {"step": "CH4* → CH4(g)", "rev-vdW-DF2": [0.2, 0.2, 11.3, 11.5, 11.6], "r²SCAN+rVV10": [0.25, 0.25, 10.7, 11.0, 11.2], "optB88-vdW": [0.22, 0.22, 11.0, 11.3, 11.4], "RPBE": [-0.13, 0.0, 13.0, 13.1, 13.1], "log10_prefactor": 13.2}]}]}, "competing_reactions": {"fastest_steps_of_each_reactant_and_ligand": {"RuH2(PF3)4*": [{"step": "RuH2(PF3)4* → RuH(PF3)4* + H*", "values": "as above"}, {"step": "RuH2(PF3)4* → RuH2(PF3)3* + PF3*", "note": "Its top isn't a converged saddle, but is held where a learned potential's was.", "rev-vdW-DF2": [-2.78, 9.4, 10.0, 10.3], "r²SCAN+rVV10": [-3.04, 0.28, 9.5, 10.0, 10.4], "optB88-vdW": [-2.63, 0.31, 9.2, 9.8, 10.2], "RPBE": [-2.5, 0.53, 6.8, 7.8, 8.5], "log10_prefactor": 12.5}, {"step": "RuH2(PF3)4* → RuH2(PF3)4(g)", "rev-vdW-DF2": [1.18, 1.18, 5.7, 7.9, 9.4], "r²SCAN+rVV10": [1.47, 1.47, 2.7, 5.4, 7.2], "optB88-vdW": [1.32, 1.32, 4.3, 6.7, 8.3], "RPBE": [-0.35, 0.0, 13.0, 13.1, 13.1], "log10_prefactor": 18.3}], "Al(CH3)3*": [{"step": "Al(CH3)3* → Al(CH3)2* + CH3*", "values": "as above"}, {"step": "Al(CH3)3* → Al(CH3)3(g)", "rev-vdW-DF2": [1.85, 1.85, -0.7, 2.6, 4.9], "r²SCAN+rVV10": [2.16, 2.16, -4.0, -0.2, 2.5], "optB88-vdW": [1.77, 1.77, 0.2, 3.3, 5.5], "RPBE": [0.73, 0.73, 11.3, 12.5, 13.1], "log10_prefactor": 18.9}], "H2*": [{"step": "H2* → 2 H*", "values": "as above"}, {"step": "H2* → H2(g)", "values": "as above"}], "PF3*": [{"step": "PF3* → PF2* + F*", "rev-vdW-DF2": [-0.51, 0.63, 6.7, 7.8, 8.6], "r²SCAN+rVV10": [-0.46, 0.7, 5.9, 7.2, 8.1], "optB88-vdW": [-0.5, 0.59, 7.1, 8.2, 8.9], "RPBE": [-0.27, 0.76, 5.2, 6.6, 7.6], "bonds_at_the_saddle": "P–F 2.36 Å", "log10_prefactor": 13.3}, {"step": "PF3* → PF3(g)", "values": "as above"}], "CH3*": [{"step": "CH3* → CH2* + H*", "values": "as above"}, {"step": "CH3* → CH3(g)", "rev-vdW-DF2": [2.2, 2.2, -6.2, -2.2, 0.5], "r²SCAN+rVV10": [2.17, 2.17, -5.8, -1.9, 0.8], "optB88-vdW": [2.08, 2.08, -4.8, -1.1, 1.5], "RPBE": [1.58, 1.58, 0.4, 3.2, 5.2], "log10_prefactor": 17.1}]}, "the_precursor_alone": {"about": "One dose and purge of the precursor on the clean face at 400 °C, in rev-vdW-DF2's simulation.", "gases_given_off_less_taken_up_per_nm2": {"RuH2(PF3)4(g)": -1.5, "H2(g)": 1.5, "PF3(g)": 1.4, "AlF3(g)": 0.56, "AlF(g)": 0.5}, "left_on_each_nm2": {"P*": 4.4, "AlF*": 3.4, "AlF3*": 1.6, "AlF2*": 1.4}, "one_of_its_routes": "RuH2(PF3)4(g) → Ru(s) + 4 PF3(g) + H2(g)", "steps": [{"step": "RuH2(PF3)4(g) → RuH2(PF3)4*", "values": "as above"}, {"step": "RuH2(PF3)4* → RuH(PF3)4* + H*", "values": "as above"}, {"step": "RuH(PF3)4* → Ru(PF3)4* + H*", "values": "as above"}, {"step": "Ru(PF3)4* → Ru(PF3)3* + PF3*", "values": "as above"}, {"step": "Ru(PF3)3* → Ru(PF3)2* + PF3*", "values": "as above"}, {"step": "Ru(PF3)2* → Ru(PF3)* + PF3*", "values": "as above"}, {"step": "Ru(PF3)* → Ru* + PF3*", "values": "as above"}, {"step": "PF3* → PF3(g)", "times": "4", "values": "as above"}, {"step": "2 H* → H2*, with no saddle by assumption", "note": "Many starts of H2* fell apart as they relaxed on the learned potential PET-MAD, so the simulation lets it split and rejoin with no saddle, beside any path that has one. DFT didn't test that.", "reaction_energy_eV": {"rev-vdW-DF2": 0.52, "r²SCAN+rVV10": 0.66, "optB88-vdW": 0.5, "RPBE": 0.49}}, {"step": "H2* → H2(g)", "values": "as above"}, {"step": "Ru* → Ru(s)", "values": "as above"}]}, "by_thermodynamics": {"about": "Each reactant's most favourable overall reaction by itself or with the film, whatever its rate, among the calculated solids and this network's gases, by rev-vdW-DF2's free energy at 300 °C.", "RuH2(PF3)4": {"reaction": "4 RuAl(s) + RuH2(PF3)4(g) → 4 AlF3(s) + Ru2P(s) + 3 RuP(s) + H2(g)", "electronic energy, and free energy at 200, 300 and 400 °C with each gas at 1 bar, in eV": {"rev-vdW-DF2": [-18.77, -17.83, -17.64, -17.43], "r²SCAN+rVV10": [-20.15, -19.21, -19.02, -18.82], "optB88-vdW": [-19.85, -18.91, -18.72, -18.51], "RPBE": [-14.56, -13.62, -13.42, -13.22]}, "agreement": "The functionals agree on the sign at 300 °C, where they differ by up to 5.60 eV, or 33% of its mean size."}, "Al(CH3)3": {"reaction": "2 RuAl(s) + Al(CH3)3(g) → Ru2Al3(s) + 3/4 C(s) + 9/4 CH4(g)", "electronic energy, and free energy at 200, 300 and 400 °C with each gas at 1 bar, in eV": {"rev-vdW-DF2": [-2.11, -2.4, -2.47, -2.52], "r²SCAN+rVV10": [-2.29, -2.58, -2.64, -2.7], "optB88-vdW": [-1.95, -2.24, -2.3, -2.36], "RPBE": [-1.98, -2.27, -2.34, -2.4]}, "agreement": "The functionals agree on the sign at 300 °C, where they differ by up to 0.34 eV, or 14% of its mean size."}, "H2": "none"}, "decomposition_in_the_gas": {"method": "Single points in Gaussian bases in our DFT code, on PBE0-D3(BJ) structures, for the single steps that a search with the learned potential OrbMol-v2 found likeliest. Saddles have transition-state theory's rates, and bonds that break without one a ceiling, from rejoining at every collision. The rates are for 10 Pa of the vapour in 100 Pa of N2, and are forward ones alone, so less is lost where the products rejoin. Surfaces, chains and routes of several steps aren't counted, and can be far faster. Against 5 measured rates of silanes' and aluminium alkyls' eliminations at high pressure, the rates were off by a mean factor of 18.1 in ωB97M-V, 19.8 in PBE0-D3(BJ) and 86.0 in r²SCAN-D4. As free-energy barriers, in ωB97M-V, 8 differences between them of over 0.2 eV (0.68 on average) were 29% off, and 100% had the right sign. So ωB97M-V missed our pass mark (tenfold, with differences under 50% off and 85% right in sign). No transition metal's rate was checked, nor the slowing at low pressure. These rates aren't in the simulation.", "RuH2(PF3)4": {"fastest_at_400_°C": "RuH2(PF3)4 → RuH2(PF3)3 + PF3", "log10 of a ceiling on the calculated channels' forward rate per second at 200, 300 and 400 °C": {"ωB97M-V": [-0.7, 2.8, 5.2], "PBE0-D3(BJ)": [-0.5, 2.6, 4.9], "r²SCAN-D4": [-0.1, 2.9, 5.0], "ωB97M(2)": [-1.4, 1.9, 4.3], "CCSD(T)": [-1.1, 2.2, 4.7]}}, "Al(CH3)3": {"fastest_at_400_°C": "Al(CH3)3 → Al(CH3)2 + CH3", "log10 of a ceiling on the calculated channels' forward rate per second at 200, 300 and 400 °C": {"ωB97M-V": [-21.6, -14.8, -9.9], "PBE0-D3(BJ)": [-18.9, -12.6, -8.1], "r²SCAN-D4": [-17.6, -11.4, -7.1], "ωB97M(2)": [-21.1, -14.3, -9.6], "CCSD(T)": [-20.3, -13.7, -9.0]}}, "H2": {"fastest_at_400_°C": "H2 → 2 H", "log10 of a ceiling on the calculated channels' forward rate per second at 200, 300 and 400 °C": {"ωB97M-V": [-39.8, -31.6, -25.8], "PBE0-D3(BJ)": [-38.0, -30.1, -24.5], "r²SCAN-D4": [-39.4, -31.3, -25.6], "ωB97M(2)": [-39.8, -31.6, -25.8], "CCSD(T)": [-40.2, -31.9, -26.1]}}}}, "simulated_growth": {"about": "Simulated every 25 °C. Growth is the metal's atoms a nm² in the last cycle, and counts from 0.15. It's unlimited, as in chemical vapour deposition, if it's over 30 or if a dose of the precursor by itself still deposits over a quarter as much after 200 to 1,900 s of it, on the shared steps, which lack any traps or routes that this cycle's add. That deposit may then still be changing, by tenfold or more. What one reactant deposits otherwise is named at about that share, and etching is a net loss of the metal. Such rates assume an endless supply of gas. Self-limited growth needn't be saturated, since the cycle may clear the residues that stop a reactant by itself. A window is where growth is self-limited, the metal's share of the deposit is within 9 at.% of the film's, the precursor doesn't go on depositing with its residues, and no foreign solid is named. One is named only if it's favoured at the end of every dose (in unlimited growth, of the precursor's), among the elements and the incomplete set of compounds, nearly all binary, that were calculated. The face also has to hold over one atom a nm² of each of its foreign elements, even if only in whole ligands, so a solid may be favoured within a window too. Of several, the one that gains most for each of its atoms is named, though another may be more stable. Where the cycles swing, and no solid passes that test in all of them, one that passes it in over half of them is named. All four functionals put every checked deposition from a halide, a carbonyl or RuO4 too far uphill, by about half of its enthalpy's mean size, so a lack of growth, or etching, may be false even where they agree.", "doubt": "Any metal from the precursor by itself grows at this compound face's rates, though it would soon cover the face, so such growth may be false.", "rev-vdW-DF2": {"outcomes": {"50 to 100 °C": "no growth of RuAl, with solid AlF3 favoured", "125 to 150 °C": "no growth of RuAl, with solid RuP favoured; the precursor by itself deposits more if its residues can form Ru2P", "175 to 250 °C": "no growth of RuAl; the precursor by itself deposits more if its residues can form Ru2P", "275 to 325 °C": "no growth of RuAl, with solid AlP favoured; the co-reactant by itself, from the clean face, goes on depositing its own metal; the precursor by itself deposits more if its residues can form Ru2P", "350 °C": "the cycles deposit an excess of the co-reactant's metal, with solid AlP favoured; the co-reactant by itself, from the clean face, goes on depositing its own metal; the precursor by itself deposits more if its residues can form Ru2P", "375 °C": "the cycles deposit an excess of the co-reactant's metal, with solid Al4C3 favoured; the co-reactant by itself, from the clean face, goes on depositing its own metal; the precursor by itself deposits more if its residues can form Ru2P", "400 °C": "the cycles deposit an excess of the co-reactant's metal, with solid C favoured; the co-reactant by itself, from the clean face, goes on depositing its own metal; the precursor by itself deposits more if its residues can form Ru2P", "425 °C": "the cycles deposit an excess of the co-reactant's metal, with solid Al4C3 favoured; the co-reactant by itself, from the clean face, goes on depositing its own metal; the precursor by itself deposits more if its residues can form Ru2P", "450 °C": "the cycles deposit an excess of the co-reactant's metal, with solid AlP favoured; the co-reactant by itself, from the clean face, goes on depositing its own metal; the precursor by itself deposits more if its residues can form Ru2P", "475 to 500 °C": "unlimited growth, off the film's composition, with solid AlP favoured; the co-reactant by itself, from the clean face, goes on depositing its own metal; the precursor by itself deposits more if its residues can form Ru2P", "525 to 650 °C": "the cycles deposit an excess of the co-reactant's metal, off the film's composition, with solid AlP favoured; the co-reactant by itself, from the clean face, goes on depositing its own metal; the precursor by itself deposits more if its residues can form Ru2P"}, "°C": [100, 150, 200, 250, 300, 350, 400], "Ru in a cycle": [0.0064, 0.017, 0.043, 0.075, 0.086, 0.11, 0.13], "Al in a cycle": [0, 0.017, 0.05, 0.2, 0.77, 1.9, 7.6], "Ru from the precursor alone": [0, 0.13, 0.34, 0.35, 0.38, 0.41, 0.41], "the same if its residues can form solids": [0.11, 0.33, 0.41, 0.51, 0.58, 0.6, 0.62], "atoms from Al(CH3)3 alone, in one dose after a long exposure of the clean face": [0, 0, 0.028, 0.054, 0.55, 4.3, 24], "still_changing_in_the_last_cycle": "125 to 150 and 200 to 625 °C", "earlier_cycles_that_did_grow_where_the_last_doesn't,_if_ten_or_more": {"200 °C": 26, "225 °C": 43, "250 °C": 51, "275 °C": 56, "300 °C": 45, "325 °C": 64}, "where_the_layer_swings_from_cycle_to_cycle_so_that_the_last_ones'_mean_is_given": "175 °C", "at_325_°C_where_the_cycles_give_no_growth": {"left_on_each_nm2": {"Al*": 14, "P*": 8.3, "Al(CH3)*": 5.7, "AlF*": 2.7}, "most_limiting_step": "RuH2(PF3)4* → RuH(PF3)4* + H*, in the dose and purge of RuH2(PF3)4. Its barrier on the bare face is 0.00 eV. Made ten times faster both ways, it raises the growth a few cycles later from 0.091 to 0.31, the most of 29 tried that pile up no residue. Over the last 20 of 200 more cycles the mean growth is 0.093 with that haste, and 0.042 without."}}, "r²SCAN+rVV10": {"outcomes": {"50 to 150 °C": "no growth of RuAl, with solid AlF3 favoured", "175 to 200 °C": "no growth of RuAl, with solid AlF3 favoured; the precursor by itself deposits more if its residues can form Ru2P", "225 to 250 °C": "no growth of RuAl, with solid RuP favoured; the precursor by itself deposits more if its residues can form Ru2P", "275 to 300 °C": "no growth of RuAl; the precursor by itself deposits more if its residues can form Ru2P", "325 to 375 °C": "no growth of RuAl; the co-reactant by itself, from the clean face, goes on depositing its own metal; the precursor by itself deposits more if its residues can form Ru2P", "400 °C": "no growth of RuAl, with solid AlP favoured; the co-reactant by itself, from the clean face, goes on depositing its own metal; the precursor by itself deposits more if its residues can form Ru2P", "425 to 450 °C": "the cycles deposit an excess of the co-reactant's metal, with solid AlP favoured; the co-reactant by itself, from the clean face, goes on depositing its own metal; the precursor by itself deposits more if its residues can form Ru2P", "475 to 525 °C": "unlimited growth, off the film's composition, with solid C favoured; the co-reactant by itself, from the clean face, goes on depositing its own metal; the precursor by itself deposits more if its residues can form Ru2P", "550 °C": "unlimited growth, off the film's composition, with solid AlP favoured; the co-reactant by itself, from the clean face, goes on depositing its own metal; the precursor by itself deposits more if its residues can form Ru2P", "575 to 650 °C": "the cycles deposit an excess of the co-reactant's metal, off the film's composition, with solid AlP favoured; the co-reactant by itself, from the clean face, goes on depositing its own metal; the precursor by itself deposits more if its residues can form Ru2P"}, "°C": [100, 150, 200, 250, 300, 350, 400], "Ru in a cycle": [0, 0, 0.0066, 0.0073, 0.017, 0.036, 0.066], "Al in a cycle": [0, 0, 0.19, 0.064, 0.024, 0.07, 0.44], "Ru from the precursor alone": [0, 0, 0.057, 0.34, 0.41, 0.45, 0.49], "the same if its residues can form solids": [0.0067, 0.079, 0.36, 0.44, 0.59, 0.84, 1.1], "atoms from Al(CH3)3 alone, in one dose after a long exposure of the clean face": [0, 0.021, 0, 0.023, 0.14, 1.2, 7.5], "still_changing_in_the_last_cycle": "200 and 250 to 475 °C", "where_the_film_loses_almost_only_Al,_which_can't_last": "75 °C", "earlier_cycles_that_did_grow_where_the_last_doesn't,_if_ten_or_more": {"300 °C": 11, "325 °C": 15, "350 °C": 18, "375 °C": 20, "400 °C": 23}, "at_400_°C_where_the_cycles_give_no_growth": {"left_on_each_nm2": {"Al*": 14, "AlF*": 11, "P*": 9.0}, "most_limiting_step": "RuH2(PF3)4* → RuH(PF3)4* + H*, in the dose and purge of RuH2(PF3)4. Its barrier on the bare face is 0.00 eV. Made ten times faster both ways, it raises the growth a few cycles later from 0.065 to 0.19, the most of 30 tried that pile up no residue. Over the last 20 of 200 more cycles the mean growth is 0.11 with that haste, and 0.062 without."}}, "optB88-vdW": {"outcomes": {"50 to 75 °C": "no growth of RuAl, with solid AlF3 favoured", "100 °C": "no growth of RuAl, with solid AlF3 favoured; the precursor by itself deposits more if its residues can form RuP", "125 to 150 °C": "no growth of RuAl, with solid AlP favoured; the precursor by itself deposits more if its residues can form RuP", "175 °C": "no growth of RuAl, with solid AlF3 favoured; the precursor by itself deposits more if its residues can form RuP", "200 °C": "no growth of RuAl; the precursor by itself deposits more if its residues can form RuP", "225 °C": "no growth of RuAl, with solid AlF3 favoured; the precursor by itself deposits more if its residues can form RuP", "250 to 300 °C": "no growth of RuAl, with solid AlP favoured; the precursor by itself deposits more if its residues can form RuP", "325 to 350 °C": "no growth of RuAl, with solid AlP favoured; the co-reactant by itself, from the clean face, goes on depositing its own metal; the precursor by itself deposits more if its residues can form RuP", "375 to 425 °C": "the cycles deposit an excess of the co-reactant's metal, with solid AlP favoured; the co-reactant by itself, from the clean face, goes on depositing its own metal; the precursor by itself deposits more if its residues can form RuP", "450 °C": "unlimited growth, off the film's composition, with solid C favoured; the co-reactant by itself, from the clean face, goes on depositing its own metal; the precursor by itself deposits more if its residues can form RuP", "475 to 625 °C": "unlimited growth, off the film's composition, with solid AlP favoured; the co-reactant by itself, from the clean face, goes on depositing its own metal; the precursor by itself deposits more if its residues can form RuP", "650 °C": "the cycles deposit an excess of the co-reactant's metal, off the film's composition, with solid AlP favoured; the co-reactant by itself, from the clean face, goes on depositing its own metal; the precursor by itself deposits more if its residues can form RuP"}, "°C": [100, 150, 200, 250, 300, 350, 400], "Ru in a cycle": [0, 0.016, 0.032, 0.025, 0.044, 0.052, 0.085], "Al in a cycle": [0, 0, 0.036, 0.062, 0.28, 0.88, 2.6], "Ru from the precursor alone": [0.01, 0.25, 0.38, 0.37, 0.37, 0.37, 0.38], "the same if its residues can form solids": [0.2, 0.37, 0.47, 0.59, 0.64, 0.63, 0.63], "atoms from Al(CH3)3 alone, in one dose after a long exposure of the clean face": [0.0091, 0, 0.0074, 0.017, 0.1, 0.88, 5.4], "still_changing_in_the_last_cycle": "125 to 175, 225 to 325 and 525 °C", "earlier_cycles_that_did_grow_where_the_last_doesn't,_if_ten_or_more": {"225 °C": 15, "250 °C": 16, "275 °C": 20, "300 °C": 21, "325 °C": 30, "350 °C": 33}, "where_the_layer_swings_from_cycle_to_cycle_so_that_the_last_ones'_mean_is_given": "200 °C", "at_350_°C_where_the_cycles_give_no_growth": {"left_on_each_nm2": {"Al*": 14, "P*": 8.1, "Al(CH3)*": 7.8}, "most_limiting_step": "RuH2(PF3)4* → RuH(PF3)4* + H*, in the dose and purge of RuH2(PF3)4. Its barrier on the bare face is 0.00 eV. Made ten times faster both ways, it raises the growth a few cycles later from 0.051 to 0.25, the most of 35 tried that pile up no residue. Over the last 20 of 200 more cycles the mean growth is 0.099 with that haste, and 0.043 without."}}, "RPBE": {"outcomes": {"50 °C": "no growth of RuAl, with solid C favoured", "75 to 100 °C": "no growth of RuAl", "125 °C": "no growth of RuAl, with solid C favoured", "150 to 325 °C": "no growth of RuAl, with solid Al4C3 favoured", "350 °C": "the cycles deposit an excess of the co-reactant's metal, with solid Al4C3 favoured", "375 to 450 °C": "the cycles deposit an excess of the co-reactant's metal, with solid C favoured; the co-reactant by itself, from the clean face, goes on depositing its own metal", "475 to 650 °C": "the cycles deposit an excess of the co-reactant's metal, with solid Al4C3 favoured; the co-reactant by itself, from the clean face, goes on depositing its own metal"}, "°C": [100, 150, 200, 250, 300, 350, 400], "Ru in a cycle": [0, 0, 0, 0, 0, 0, 0], "Al in a cycle": [0, 0.22, 0.33, 0.33, 0.65, 1.1, 3.0], "Ru from the precursor alone": [0, 0, 0, 0, 0, 0, 0], "atoms from Al(CH3)3 alone, in one dose after a long exposure of the clean face": [0, 0, 0, 0, 0.025, 0.081, 0.46], "still_changing_in_the_last_cycle": "125 to 150 °C", "at_325_°C_where_the_cycles_give_no_growth": {"left_on_each_nm2": {"Al*": 14, "Al(CH3)*": 6.7, "C*": 4.0, "AlH*": 0.094}, "most_limiting_step": "CH3* + H* → CH4*, in the dose and purge of H2. Its barrier on the bare face is 0.62 eV. Made ten times faster both ways, it raises the growth a few cycles later from 1.8e-07 to 9.2e-06, the most of 44 tried that pile up no residue. Over the last 20 of 200 more cycles the mean growth is 9.2e-06 with that haste, and 1.8e-07 without."}}, "rev-vdW-DF2, if every adsorbate crowds every other": {"50 to 75 °C": "no growth of RuAl, with solid AlF3 favoured", "100 to 125 °C": "no growth of RuAl, with solid RuP favoured", "150 °C": "no growth of RuAl, with solid C favoured", "175 to 325 °C": "no growth of RuAl, with solid AlP favoured", "350 to 650 °C": "no growth of RuAl, with solid AlP favoured; the precursor by itself deposits more if its residues can form Ru2P"}}, "one_simulated_cycle": {"about": "Cycle 100 of rev-vdW-DF2's simulation at 400 °C, on each nm². Only the largest amounts are given.", "doses": [{"dose": "RuH2(PF3)4", "gases_given_off_less_taken_up": {"PF3(g)": 0.5, "H2(g)": 0.19, "RuH2(PF3)4(g)": -0.13}, "left_after_its_purge": {"Al*": 14, "P*": 8.1, "Al(CH3)*": 6.7, "AlH*": 0.87}, "change_in_solids": {"Al(s)": -0.58, "RuAl6(s)": 0.069}}, {"dose": "Al(CH3)3", "gases_given_off_less_taken_up": {"H2(g)": 23, "C2H2(g)": 9.6, "Al(CH3)3(g)": -7.6, "CH4(g)": 0.078, "AlF(g)": 0.009}, "left_after_its_purge": {"Al*": 14, "P*": 8.1, "Al(CH3)*": 7.9, "C2*": 1.2}, "change_in_solids": {"Al(s)": 7.2}}, {"dose": "H2", "gases_given_off_less_taken_up": {"H2(g)": -3.4, "C2H4(g)": 1.2, "CH4(g)": 1.1, "C2H2(g)": 0.021}, "left_after_its_purge": {"Al*": 14, "P*": 8.1, "Al(CH3)*": 6.7, "AlH*": 0.83}, "change_in_solids": {"Al(s)": 0.32}}]}, "simulated_window_up_to_400_°C": {"rev-vdW-DF2": "none", "r²SCAN+rVV10": "none", "optB88-vdW": "none", "RPBE": "none", "agreement": "No functional has one.", "rev-vdW-DF2, if every adsorbate crowds every other": "none", "rev-vdW-DF2, if the steps whose tops weren't found have no barrier": "none"}}